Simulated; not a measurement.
{"formula": "GdCo3P2", "space_group": "Pmmn", "property": "orbital make-up of the electronic states", "method": {"name": "r²SCAN, with Löwdin's projections of the states", "program": "our DFT code", "known_error": "In our tests on 61 crystals, our DFT code and VASP agreed within 0.05 eV on a centre and 1 point on a share nine times in ten, but another choice of orbitals often changes a share by 10 to 60% of itself, and typically moves a centre by 0.1 eV, or by 0.3 for an early metal's d and 0.7 for a metal's p."}, "notes": ["Our DFT code projects the states on free atoms' orbitals, made orthogonal by Löwdin's method, and our own script averages over energy, so counts and shares are approximate.", "A shell's centre is the mean energy of the middle 80% of its filled states, over all its element's atoms, and its marks are the means around their 10% and 90% points. Its count includes its share of the bonds, so a formally empty shell has one too.", "r²SCAN puts Gd's filled 4f states about 3 eV too high, and its empty ones too low.", "Energies are from the Fermi level, and states are counted down to −12 eV, or −17 for Gd 5d and P 3p. A shell may have gaps between its marks, so its centre is a mean and needn't be a level. Weight in a distant band can pull a mark far out, and the centre too.", "Densities of states are of both spins, and are converged to about 5%, except beside narrow peaks and in dips. Those at the Fermi level are averaged over about 0.1 eV, so beside a steep edge they take in its tail.", "The rest of the states lies in shells that aren't named, such as most elements' outer s, or in no orbital, as between the atoms. Most metals' empty p shells aren't projected on, so their neighbours' counts and shares take in part of that weight.", "The d shell of Gd is wide enough to take in part of the neighbours' states, so its weight in the filled states and at the Fermi level can be too high.", "These states are calculated without spin–orbit coupling, which would split Gd 4f.", "The remaining notes are on the crystal's structure and ground state.", "r²SCAN puts the magnetic metals Cr, Fe and Co too low in energy beside many of their compounds, so one that has been made can seem unstable, most of all where that element is among its competing phases.", "r²SCAN can give a metal moments that are too large, or that the real one lacks, and can choose the wrong order."], "caution": "The crystal's structure or ground state is in some doubt; see the notes after the results.", "structure": {"origin_choice": 2, "cell": {"a": 3.712, "b": 10.449, "c": 12.169}, "sites": [["Gd", "2a", 0.25, 0.25, 0.0219], ["Gd", "4e", 0.25, 0.0674, 0.2935], ["Co", "2a", 0.25, 0.25, 0.4874], ["Co", "2b", 0.25, 0.75, 0.3462], ["Co", "2b", 0.25, 0.75, 0.7966], ["Co", "4e", 0.25, 0.1314, 0.7885], ["Co", "4e", 0.25, 0.5476, 0.0701], ["Co", "4e", 0.25, 0.5833, 0.5047], ["P", "2b", 0.25, 0.75, 0.1588], ["P", "2b", 0.25, 0.75, 0.6167], ["P", "4e", 0.25, 0.0965, 0.6054], ["P", "4e", 0.25, 0.5577, 0.8856]], "relaxed_in": "r²SCAN", "starting_structure": "a calculated one from the Open Quantum Materials Database"}, "values": {"filled_shells": {"Gd 5d": {"electrons_per_atom": 2.5, "centre_eV": -3.42, "lower_mark_eV": null, "upper_mark_eV": -0.6}, "Gd 4f": {"electrons_per_atom": 7.1, "centre_eV": -4.6, "lower_mark_eV": -4.9, "upper_mark_eV": -4.3}, "Co 3d": {"electrons_per_atom": 7.9, "centre_eV": -2.1, "lower_mark_eV": -4.6, "upper_mark_eV": -0.8}, "P 3p": {"electrons_per_atom": 3.7, "centre_eV": -5.0, "lower_mark_eV": -6.8, "upper_mark_eV": -2.4}}, "states_at_the_fermi_level_per_eV_per_atom": 0.49, "mean_states_per_eV_per_atom_in_ranges_from_the_fermi_level": {"−1.5 to 0 eV": 1.11, "−0.3 to 0 eV": 0.5, "0 to 0.3 eV": 0.53, "0 to 1.5 eV": 0.55}, "shares_at_the_fermi_level_percent": {"Co 3d": 61, "Gd 5d": 18, "P 3p": 14, "Gd 4f": 1, "the rest": 7}, "states_at_the_fermi_level_per_eV_per_atom_of_its_element": {"Gd 5d": 0.51, "Gd 4f": 0.031, "Co 3d": 0.6, "P 3p": 0.2}}, "ground_state": {"method": "r²SCAN", "program": "our DFT code", "energy_above_hull_meV_per_atom": 8, "magnetic_order": "ferrimagnetic", "kind_of_order_is_decided_in_this_method": false}, "notes_on_the_results": {"notes": ["Part of Gd 5d lies far down, among the s bands, which pull its lower mark down to −9.8 eV, so that isn't given as a value.", "Within 1.5 eV of the Fermi level the density of states, per eV and atom and averaged over about 0.1 eV, is highest (1.94) at the lower end of that range. Within 1.5 eV of the Fermi level it is lowest (0.47) at −0.10 eV.", "The remaining notes are on the crystal's structure and ground state.", "The magnetic order is undecided, since the lowest states are too close to rank with confidence."]}, "run_times": {"this_property": ["Our DFT code, r²SCAN single point with density of states (36 atoms, 120 k-points, 756-point k-mesh for the density of states, spin-polarised): 16 min on 16 vCPUs (Intel Xeon)."]}}